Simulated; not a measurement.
{"formula": "PaTcSiH2", "space_group": "Cmcm", "property": "orbital make-up of the electronic states", "method": {"name": "r²SCAN, with Löwdin's projections of the states", "program": "our DFT code", "known_error": "In our tests on 61 crystals, our DFT code and VASP agreed within 0.05 eV on a centre and 1 point on a share nine times in ten, but another choice of orbitals often changes a share by 10 to 60% of itself, and typically moves a centre by 0.1 eV, or by 0.3 for an early metal's d and 0.7 for a metal's p."}, "notes": ["Our DFT code projects the states on free atoms' orbitals, made orthogonal by Löwdin's method, and our own script averages over energy, so counts and shares are approximate.", "A shell's centre is the mean energy of the middle 80% of its filled states, over all its element's atoms, and its marks are the means around their 10% and 90% points. Its count includes its share of the bonds, so a formally empty shell has one too.", "Energies are from the Fermi level, and states are counted down to −12 eV, or −17 for Pa 6d and Si 3p. A shell may have gaps between its marks, so its centre is a mean and needn't be a level. Weight in a distant band can pull a mark far out, and the centre too.", "In reality the 5f states of Pa are much changed by spin–orbit coupling and by correlation, which are left out, so their figures are only a rough guide.", "Densities of states are of both spins, and are converged to about 5%, except beside narrow peaks and in dips. Those at the Fermi level are averaged over about 0.1 eV, so beside a steep edge they take in its tail.", "The rest of the states lies in shells that aren't named, such as most elements' outer s, or in no orbital, as between the atoms. Most metals' empty p shells aren't projected on, so their neighbours' counts and shares take in part of that weight.", "The d shell of Pa is wide enough to take in part of the neighbours' states, so its weight in the filled states and at the Fermi level can be too high.", "The remaining notes are on the crystal's structure and ground state.", "Few compounds of Pa have been made, so a missing competing phase is likelier than usual.", "DFT can miss strong correlation in the 5f bands of protactinium, so the real states at the Fermi level may be quite different."], "structure": {"cell": {"a": 4.023, "b": 10.129, "c": 5.809}, "sites": [["Pa", "4c", 0, 0.293, 0.25], ["Tc", "4a", 0, 0, 0], ["Si", "4c", 0, 0.5799, 0.25], ["H", "8f", 0, 0.1696, 0.5724]], "relaxed_in": "r²SCAN", "starting_structure": "a calculated one from the Alexandria database"}, "values": {"filled_shells": {"Pa 6d": {"electrons_per_atom": 3.1, "centre_eV": -4.47, "lower_mark_eV": -8.2, "upper_mark_eV": -0.9}, "Pa 5f": {"electrons_per_atom": 1.8, "centre_eV": -1.63, "lower_mark_eV": -5.2, "upper_mark_eV": -0.1}, "Tc 4d": {"electrons_per_atom": 6.2, "centre_eV": -2.61, "lower_mark_eV": -5.9, "upper_mark_eV": -0.6}, "Si 3p": {"electrons_per_atom": 2.5, "centre_eV": -3.34, "lower_mark_eV": -5.6, "upper_mark_eV": -1.2}, "H 1s": {"electrons_per_atom": 0.9, "centre_eV": -6.18, "lower_mark_eV": -8.0, "upper_mark_eV": -4.0}}, "states_at_the_fermi_level_per_eV_per_atom": 0.57, "mean_states_per_eV_per_atom_in_ranges_from_the_fermi_level": {"−1.5 to 0 eV": 0.48, "−0.3 to 0 eV": 0.49, "0 to 0.3 eV": 0.62, "0 to 1.5 eV": 1.63}, "shares_at_the_fermi_level_percent": {"Pa 5f": 47, "Tc 4d": 22, "Pa 6d": 21, "Si 3p": 5, "H 1s": 1, "the rest": 4}, "states_at_the_fermi_level_per_eV_per_atom_of_its_element": {"Pa 6d": 0.59, "Pa 5f": 1.32, "Tc 4d": 0.62, "Si 3p": 0.15, "H 1s": 0.017}}, "ground_state": {"method": "r²SCAN", "program": "our DFT code", "energy_above_hull_meV_per_atom": 26, "magnetic_order": "none"}, "notes_on_the_results": {"notes": ["Within 1.5 eV of the Fermi level the density of states, per eV and atom and averaged over about 0.1 eV, is highest (2.79) at +1.10 eV. It stays above half of that from +0.58 to +1.48 eV. Within 1.5 eV of the Fermi level it is lowest (0.36) at −0.30 eV."]}, "run_times": {"this_property": ["Our DFT code, r²SCAN single point with density of states (10 atoms, 600 k-points, 3,888-point k-mesh for the density of states): 38 s on 16 vCPUs (Intel Xeon)."]}}